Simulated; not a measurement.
{"formula": "YPt3As", "space_group": "I4mm", "property": "relaxed structure and formation energy", "method": {"name": "r²SCAN", "program": "our DFT code", "known_error": "On compounds other than oxides and halides in our tests, it missed measured formation enthalpies by 0.06 eV per atom and volumes by 1.6% on average. Its competing phases and elements may have used any of our builds. Put on one zero, their energies agreed within 0.13 meV per atom in nine of ten, but about one magnetic run in fifty ended in another state."}, "notes": ["A learned potential took the relaxation's first steps, and DFT finished it. No distortion of lower symmetry was looked for, except any that an order of spins or orbitals brings, so the crystal may be unstable against one.", "The values with spin–orbit coupling rest on a further run, with no atom moved. All the others leave it out. In our tests on six compounds, our DFT code and VASP differed by 0.01 eV per atom on average in the coupling's effect on the formation energy.", "The hull is built from a list of measured and predicted phases of these elements, in the same method. Most of those were relaxed by a learned potential and then loosely by DFT, which in a few left the potential's cell as it was.", "In our tests the cohesive energies of 22 transition metals missed by 0.4 eV per atom on average, and a compound carries its elements' errors in proportion.", "The states at the Fermi level are averaged over about 0.1 eV.", "A label such as Pt1 counts that element's sites, in the structure's order.", "The formation energy is relative to hcp Y (ferromagnetic in r²SCAN, unlike the real metal; the moments lower that metal by about 40 meV per Y atom), fcc Pt and black As (not its usual form).", "Our list of phases has no other structure of this formula, so none was compared."], "structure": {"cell": {"a": 4.028, "c": 11.259}, "sites": [["Y", "2a", 0, 0, 0], ["Pt", "2a", 0, 0, 0.4208], ["Pt", "4b", 0, 0.5, 0.2532], ["As", "2a", 0, 0, 0.6281]], "relaxed_in": "r²SCAN", "before_relaxation": {"source": "a guess, made by putting other elements into a known structure and scaling its cell", "space_group": "I4mm", "cell": {"a": 4.105, "c": 11.055}, "sites": [["Y", "2a", 0, 0, 0], ["Pt", "2a", 0, 0, 0.4195], ["Pt", "4b", 0, 0.5, 0.2405], ["As", "2a", 0, 0, 0.6284]]}}, "values": {"formation_energy_eV_per_atom": -0.916, "energy_above_hull_meV_per_atom": 68, "cohesive_energy_eV_per_atom": 5.72, "band_gap_eV": 0.0, "states_at_fermi_level_per_eV_per_atom": 0.39, "unenhanced_sommerfeld_coefficient_mJ_per_K2_per_mol_of_atoms": 0.93, "density_g_per_cm3": 13.62, "volume_Å3_per_atom": 18.27, "magnetic_order": "none", "formation_energy_with_spin_orbit_eV_per_atom": -0.889, "band_gap_with_spin_orbit_eV": 0.0, "states_at_fermi_level_with_spin_orbit_per_eV_per_atom": 0.39, "dimensions_of_bonding": 3, "is_polar": true, "nearest_neighbours_Å": {"Pt–As": 2.33, "Y–Pt": 2.98}, "neighbours": {"Y": "12 Pt (4 at 2.98, 4 at 3.43 and 4 at 3.49 Å) and 4 As at 3.19 Å", "Pt1": "1 As at 2.33 Å, 4 Pt at 2.76 Å and 4 Y at 2.98 Å", "Pt2": "2 As at 2.46 Å (110° apart), 6 Pt (2 at 2.76 and 4 at 2.85 Å) and 4 Y (2 at 3.43 and 2 at 3.49 Å)", "As": "5 Pt (1 at 2.33 and 4 at 2.46 Å) and 4 Y at 3.19 Å"}, "lowest_mixture_of_other_formulas": [{"formula": "YPt3", "space_group": "Pm-3m", "share_of_atoms": 0.64, "formation_energy_eV_per_atom": -1.057, "structure_is_from": "the Materials Project"}, {"formula": "PtAs2", "space_group": "Pa-3", "share_of_atoms": 0.24, "formation_energy_eV_per_atom": -0.592, "structure_is_from": "the Materials Project"}, {"formula": "YPtAs", "space_group": "P6_3/mmc", "share_of_atoms": 0.12, "formation_energy_eV_per_atom": -1.38, "structure_is_from": "the Materials Project"}], "energy_above_that_mixture_meV_per_atom": 68}, "notes_on_the_results": {"notes": ["Through its 4 As, Y shares edges with 4 Y, and corners with 4 Y (Y–As–Y 126°). That count leaves out Pt.", "No lower state came from starting with parallel spins."]}, "run_times": {"relaxation_and_ground_state": ["The learned potential PET-MAD, first guess at the structure, which DFT may not use (5 atoms): 10 s on 4 vCPUs (AMD EPYC).", "Our DFT code, r²SCAN single point, 5 runs (5 atoms): from 6 s (100 k-points, spin-polarised) to 11 s (400 k-points, spin-polarised, light settings) on 4 vCPUs (AMD EPYC), summing to 38 s.", "Our DFT code, r²SCAN relaxation, 2 runs (5 atoms): 13 s (400 k-points, 5 steps) and 15 s (864 k-points, 4 steps) on 4 vCPUs (AMD EPYC).", "Our DFT code, r²SCAN single point with band energies (5 atoms, 512 k-points, bands at 187 k-points): 12 s on 4 vCPUs (AMD EPYC).", "Our DFT code, r²SCAN single point with density of states (5 atoms, 243 k-points, 1,944-point k-mesh for the density of states): 9 s on 4 vCPUs (AMD EPYC).", "Our DFT code, r²SCAN+SOC single point with density of states (5 atoms, 243 k-points, 1,944-point k-mesh for the density of states): 11 s on 16 vCPUs (AMD EPYC).", "Together these used 9.4 vCPU-minutes."]}}